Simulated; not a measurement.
{"guest": "O", "face": "NiAl(100)", "about": "O in place of Ni, from the face inwards. That bears on whether it gathers at the face of a growing film of NiAl, or is buried in it. The face was cut from the crystal with a = 2.88 Å, with Al outermost.", "method": "Plane-wave PAW DFT in VASP 6.6.1, with its usual datasets at 450 eV. rev-vdW-DF2 made the structures, from the proposals of the learned potential PET-MAD. RPBE, BEEF-vdW and r²SCAN+rVV10 are single points on those, with all lengths scaled to each one's own lattice. The face is an ideal one, in a small cell with no other defect, and energies are electronic unless they say otherwise. The slab is Al40Ni32, 11.5 Å thick with its lowest 24 atoms held, in a cell of 0.66 nm² by 25 Å. Its k-mesh is 3×3 for structures and 4×4 shifted for energies, which are extrapolated from a Gaussian smearing of 0.2 eV, and have a dipole correction. The slab's runs have no spin, and each state was tested for a magnet from one start in rev-vdW-DF2. Against rev-vdW-DF2's, lengths are +1.3% in RPBE, +0.7% in BEEF-vdW, -0.7% in r²SCAN+rVV10. The guest is counted from H2O less H2, in the gas, and the atom that it replaces from ferromagnetic solid Ni, which needn't be in equilibrium with this compound.", "search": "One Ni atom was replaced in each of 2 of its planes. At each site, PET-MAD relaxed 32 starts up to 1.5 Å off the site, and DFT the lowest one or two that stayed within 2.4 Å of it and left the other atoms on theirs. Any structure in which whole planes of the film had slid was set aside, even if lower, since these values are for the unfaulted film. The guest may be lower between the atoms, on top of the face, or where a neighbour has filled the site, none of which is sought here, and nor is any barrier.", "known_errors": ["Our check against measurements, mostly quoted ones, had only lone atoms in pure metals, with no halogen and only two on a lattice site. It added the interstitials' zero-point energies. For the deepest H's energy against the enthalpy of solution in the bulk, in 14 cases (H), rev-vdW-DF2 was off by a mean 0.11 eV (24% of their mean size), and by 21% in the changes between them, which met our mark. The first figure is 42% in RPBE, 52% in BEEF-vdW and 23% in r²SCAN+rVV10. For the face's state against the deepest, beside the enthalpy of segregation, in 15 cases (C, S, Si and H), rev-vdW-DF2 was off by a mean 0.29 eV (23% of their mean size), and by 56% in the changes between them, which missed our mark. The first figure is 25% in RPBE, 25% in BEEF-vdW and 30% in r²SCAN+rVV10. Those on a lattice site were off by 0.70 eV (50%) and 0.75 eV (79%), against measurements that we had marked beforehand as weak.", "In random samples, the differences between a case's states and tops moved by a mean 0.01 eV (1% of their mean size) and at most 0.10 eV, in 174 cases, with two more k-points each way in rev-vdW-DF2. Lone atoms' formation energies then moved by a mean 0.01 eV (1% of their mean size) and at most 0.14 eV, in 171 cases. The Bader charges' grid wasn't tested.", "Our DFT code, a second code with its own datasets, differed on the energies between states and tops by a mean 0.02 eV (1% of their mean size) and at most 0.14 eV, in 122 cases, and in r²SCAN+rVV10 by a mean 0.02 eV (1% of their mean size) and at most 0.15 eV, in 122 cases. It didn't repeat the formation energies.", "On lattice sites, a larger slab moved those differences in rev-vdW-DF2 by a mean 0.11 eV (13% of their mean size) and at most 0.53 eV, in 18 cases, and the formation energies by a mean 0.09 eV (5% of their mean size) and at most 0.59 eV, in 20 cases.", "Between the atoms, a larger slab moved those differences in rev-vdW-DF2 by a mean 0.08 eV (4% of their mean size) and at most 0.37 eV, in 9 cases, and the formation energies by a mean 0.05 eV (4% of their mean size) and at most 0.20 eV, in 9 cases.", "With three times the starts, on the same potential, 1 of 119 states and 1 of 15 tops were new or over 0.05 eV lower."], "sites": [{"site_under_the_outermost_atoms_Å": 1.4, "the_guest_lies": "beside or over the vacancy, rather than in it", "formation_energy_eV": {"rev-vdW-DF2": -1.14, "RPBE": -0.7, "BEEF-vdW": -0.93, "r²SCAN+rVV10": -1.18, "range": "0.48 eV, 49% of their mean size", "signs": "agree"}, "energy_over_that_at_4.3_Å_eV": {"rev-vdW-DF2": -2.09, "RPBE": -2.24, "BEEF-vdW": -2.26, "r²SCAN+rVV10": -2.37, "range": "0.28 eV, 13% of their mean size", "signs": "agree"}, "in_rev-vdW-DF2": {"move_off_the_site_Å": 2.11, "height_over_the_clean_face's_outermost_atoms_Å": 0.68, "nearest_neighbours_Å": {"Al": [1.84, 1.9, 1.9]}, "bader_charge_e": -1.74, "largest_move_of_a_film_atom_Å": 0.42, "it_and_its_neighbours_Å": "O 0.00 0.00 0.68; Al 0.00 -1.71 -0.01; Al 1.64 0.52 -0.14; Al -1.64 0.52 -0.14"}}, {"site_under_the_outermost_atoms_Å": 4.3, "the_guest_lies": "beside or over the vacancy, rather than in it", "formation_energy_eV": {"rev-vdW-DF2": 0.95, "RPBE": 1.54, "BEEF-vdW": 1.33, "r²SCAN+rVV10": 1.19, "range": "0.59 eV, 47% of their mean size", "signs": "agree"}, "in_rev-vdW-DF2": {"move_off_the_site_Å": 1.43, "height_over_the_clean_face's_outermost_atoms_Å": -2.88, "nearest_neighbours_Å": {"Al": [1.93, 1.96, 1.96, 2.03], "Ni": [2.25]}, "bader_charge_e": -1.75, "largest_move_of_a_film_atom_Å": 0.85, "it_and_its_neighbours_Å": "O 0.00 0.00 -2.88; Al 0.00 -1.93 -2.97; Al -1.96 0.04 -2.87; Al 1.96 0.04 -2.87; Al 0.00 2.03 -2.79; Ni 0.00 0.45 -0.67"}}], "doubts": ["Some of these results are doubtful; see the notes after them."], "notes_on_the_results": {"doubts": ["The clean slab may be a magnet, as its test with spin gave no usable energy."]}, "run_times": ["rev-vdW-DF2 single points on a crystal at several volumes in VASP, 2 runs (1 to 2 atoms): 356 to 381 s each on 16 vCPUs (AMD EPYC).", "RPBE single points on a crystal at several volumes in VASP, 2 runs (1 to 2 atoms): 28 to 41 s each on 16 vCPUs (AMD EPYC).", "BEEF-vdW single points on a crystal at several volumes in VASP, 2 runs (1 to 2 atoms): 380 to 385 s each on 16 vCPUs (AMD EPYC).", "r²SCAN+rVV10 single points on a crystal at several volumes in VASP, 2 runs (1 to 2 atoms): 86 to 106 s each on 16 vCPUs (AMD EPYC).", "a search with the learned potential PET-MAD, 3 runs (72 atoms): 48 to 69 s each on 16 vCPUs (AMD EPYC, Intel Xeon).", "rev-vdW-DF2 relaxation of a slab in VASP, with the learned potential PET-MAD choosing the steps, 5 runs (72 atoms): 341 to 1,144 s each on 16 vCPUs (AMD EPYC, Intel Xeon).", "rev-vdW-DF2 single point on a slab in VASP, with Bader's charges by critic2, 3 runs (72 atoms): 385 to 515 s each on 16 vCPUs (Intel Xeon).", "RPBE, BEEF-vdW and r²SCAN+rVV10 single points on a slab in VASP, 3 runs (72 atoms): 2,121 to 3,530 s each on 16 vCPUs (AMD EPYC, Intel Xeon).", "rev-vdW-DF2 test for spin in VASP, 3 runs (72 atoms): 5,121 to 8,999 s each on 16 vCPUs (AMD EPYC, Intel Xeon).", "rev-vdW-DF2 relaxation of a molecule, and its single points in four functionals, in VASP, 2 runs (2 to 3 atoms): 132 to 209 s each on 16 vCPUs (AMD EPYC)."]}